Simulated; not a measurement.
{"formula": "BaCaAg2Bi2", "space_group": "P-3m1", "property": "band gap", "method": {"name": "HSE06, without phonons or spin–orbit coupling, but for the values that name the coupling", "program": "dft", "known_error": "In our tests HSE06 closed several narrow gaps, of up to 0.3 eV, and an optical one of 0.75 eV. A zero can also be false where the real crystal has a lower symmetry."}, "caution": "The crystal's structure or ground state is in some doubt; see the notes after the results.", "values": {"band_gap_eV": 0.0, "band_gap_with_spin_orbit_eV": 0.0}, "structure": {"cell": {"a": 4.893, "c": 8.452}, "sites": [["Ba", "1a", 0, 0, 0], ["Ca", "1b", 0, 0, 0.5], ["Ag", "2d", "1/3", "2/3", 0.316], ["Bi", "2d", "1/3", "2/3", 0.736]], "relaxed_in": "r²SCAN+rVV10", "starting_structure": "a calculated one from the Alexandria database"}, "ground_state": {"method": "r²SCAN+rVV10", "program": "dft", "energy_above_hull_meV_per_atom": 2, "band_gap_eV": 0.0, "band_gap_with_spin_orbit_eV": 0.0, "magnetic_order": "none"}, "notes_on_the_results": {"notes": ["The bands touch, cross or nearly do, so any gap is under 0.05 eV.", "The band edges aren't followed once the gap has closed, so how far the bands overlap or have crossed is unknown.", "When HSE06 is made self-consistent with spin–orbit coupling, any gap is still under 0.05 eV.", "The remaining notes are on the crystal's structure and ground state.", "The ground state's bands, in r²SCAN+rVV10, touch or overlap only slightly, and that functional can close a real gap.", "Spin–orbit coupling takes the ground state's density of states at the Fermi level from 0.02 to 0.04 per eV per atom."]}, "run_times": {"this_property": ["HSE06 single point with band energies (6 atoms, 144 k-points, bands at 1 k-point): 42 s on 16 vCPUs (AMD EPYC).", "HSE06+SOC single point with band energies (6 atoms, 144 k-points, bands at 1 k-point): 3.1 min on 32 vCPUs (AMD EPYC).", "Together these used 1.8 vCPU-hours."]}}